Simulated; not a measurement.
{"formula": "ZrTi2Te6", "space_group": "P-31m", "property": "band gap", "method": {"name": "HSE06, without phonons or spin–orbit coupling, but for the values that name the coupling", "program": "dft", "known_error": "In our tests HSE06 closed several narrow gaps, of up to 0.3 eV, and an optical one of 0.75 eV. A zero can also be false where the real crystal has a lower symmetry."}, "notes": ["The calculation keeps the crystal's symmetry, so it could miss a gap that needs orbitals or charges to order, or atoms to pair."], "structure": {"cell": {"a": 6.687, "c": 6.629}, "sites": [["Zr", "1a", 0, 0, 0], ["Ti", "2c", "1/3", "2/3", 0], ["Te", "6k", 0.3444, 0, 0.2591]], "relaxed_in": "r²SCAN+rVV10", "starting_structure": "a calculated one from the Alexandria database"}, "values": {"band_gap_eV": 0.0, "band_gap_with_spin_orbit_eV": 0.0}, "ground_state": {"method": "r²SCAN+rVV10", "program": "dft", "energy_above_hull_meV_per_atom": 13, "band_gap_eV": 0.0, "band_gap_with_spin_orbit_eV": 0.0, "magnetic_order": "none"}, "notes_on_the_results": {"notes": ["When HSE06 is made self-consistent with spin–orbit coupling, there is still no gap."]}, "run_times": {"this_property": ["HSE06 single point with band energies (9 atoms, 4×4×4 k-mesh, bands at 1 k-point): 26 s on 16 vCPUs (AMD EPYC).", "HSE06 single point (9 atoms, 4×4×4 k-mesh): 18 s on 16 vCPUs (AMD EPYC).", "r²SCAN+SOC single point with band energies (9 atoms, 5×5×5 k-mesh, with a search for the band edges over many further k-points): 10 s on 16 vCPUs (AMD EPYC).", "HSE06+SOC single point (9 atoms, 4×4×4 k-mesh): 3.1 min on 16 vCPUs (AMD EPYC).", "r²SCAN single point, 2 runs (9 atoms): 8 s (4×4×4 k-mesh) and 20 s (8×8×8 k-mesh) on 4 vCPUs (AMD EPYC).", "r²SCAN single point with band energies (9 atoms, 6×6×6 k-mesh, bands at 116 k-points): 11 s on 16 vCPUs (AMD EPYC).", "Together these used 69 vCPU-minutes."]}}